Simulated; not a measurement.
{"formula": "BaAg2O2", "space_group": "I4_1/amd", "property": "orbital make-up of the electronic states", "method": {"name": "r²SCAN, with Löwdin's projections of the states", "program": "our DFT code", "known_error": "In our tests on 61 crystals, our DFT code and VASP agreed within 0.05 eV on a centre and 1 point on a share nine times in ten, but another choice of orbitals often changes a share by 10 to 60% of itself, and typically moves a centre by 0.1 eV, or by 0.3 for an early metal's d and 0.7 for a metal's p."}, "notes": ["Our DFT code projects the states on free atoms' orbitals, made orthogonal by Löwdin's method, and our own script averages over energy, so counts and shares are approximate.", "A shell's centre is the mean energy of the middle 80% of its filled states, over all its element's atoms, and its marks are the means around their 10% and 90% points. Its count includes its share of the bonds, so a formally empty shell has one too.", "What a shell has below the lowest energy that is counted, as in the 2s bands of N, O and F, is left out, so its count can be short.", "Energies are from the valence-band top, and states are counted down to −12 eV, or −17 for Ba 5p. A shell may have gaps between its marks, so its centre is a mean and needn't be a level. Weight in a distant band can pull a mark far out, and the centre too.", "The shares of the highest filled and the lowest empty state are means over any states that are degenerate with them. Those within 0.3 eV can differ, since a flatter band nearby can outweigh that state.", "The empty d shell of Ba is projected on for the shares, and not for the counts.", "The d shell of Ba is wide enough to take in part of the neighbours' states, so its weight in the filled states can be too high.", "These states are calculated without spin–orbit coupling, which would split Ba 5p.", "The remaining notes are on the crystal's structure and ground state.", "r²SCAN puts Cu's and Ag's filled d levels too high, so such a compound's gap is typically 0.8 to 1.5 eV too narrow, and can close."], "caution": "Some of these results are doubtful; see the notes after them.", "structure": {"origin_choice": 2, "cell": {"a": 5.856, "c": 10.812}, "sites": [["Ag", "8c", 0, 0, 1], ["Ba", "4b", 0, 0.25, 0.375], ["O", "8e", 0, 0.25, 0.1363]], "relaxed_in": "r²SCAN", "starting_structure": "a calculated one from the Open Quantum Materials Database"}, "values": {"filled_shells": {"Ag 4d": {"electrons_per_atom": 9.7, "centre_eV": -3.27, "lower_mark_eV": -4.7, "upper_mark_eV": -1.3}, "Ba 5p": {"electrons_per_atom": 5.9, "centre_eV": -11.65, "lower_mark_eV": -12.0, "upper_mark_eV": -10.8}, "O 2p": {"electrons_per_atom": 5.2, "centre_eV": -2.48, "lower_mark_eV": -5.0, "upper_mark_eV": -0.6}}, "shares_within_0.3_eV_of_the_valence_band_top_percent": {"Ag 4d": 43, "O 2p": 39, "Ba 5d": 3, "the rest": 15}, "shares_within_0.3_eV_of_the_conduction_band_bottom_percent": {"Ag 4d": 22, "O 2p": 22, "Ba 5d": 3, "the rest": 52}, "shares_of_the_highest_filled_state_percent": {"O 2p": 44, "Ag 4d": 44, "Ba 5d": 1, "the rest": 11}, "shares_of_the_lowest_empty_state_percent": {"Ag 4d": 27, "O 2p": 22, "Ba 5d": 2, "the rest": 49}}, "ground_state": {"method": "r²SCAN", "program": "our DFT code", "energy_above_hull_meV_per_atom": 17, "magnetic_order": "none"}, "notes_on_the_results": {"notes": ["The highest energy at which Ba 5p holds most of the states is −11.19 eV, and the next band begins 5.80 eV above that.", "The rest of the states lies in shells that aren't named, such as most elements' outer s, or in no orbital, as between the atoms. At the conduction-band bottom it is so large that the named shells are a poor description. Most metals' empty p shells aren't projected on, so their neighbours' counts and shares take in part of that weight.", "The remaining notes are on the crystal's structure and ground state.", "The crystal's relaxation began in space group C2/c with 10 atoms in the primitive cell, and ended within 0.03 Å of the higher symmetry of space group I4_1/amd."]}, "run_times": {"this_property": ["Our DFT code, r²SCAN single point with density of states, 2 runs (10 atoms, 5×5×5 k-mesh, 1,210-point k-mesh for the density of states): 22 to 25 s each on 16 vCPUs (AMD EPYC).", "Of these, the runs added for the analysis of the shells (methods run: r²SCAN) used 5.9 vCPU-minutes.", "Of these, the runs added for the analysis of the band edges (methods run: r²SCAN) used 6.7 vCPU-minutes.", "A calculation may also rest on runs that weren't added for it."]}}